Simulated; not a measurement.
{"formula": "C7H4Cl2N4", "space_group": "P2_1/c", "property": "orbital make-up of the electronic states", "method": {"name": "r²SCAN+rVV10, with Löwdin's projections of the states", "program": "our DFT code", "known_error": "In our tests on 61 crystals, our DFT code and VASP agreed within 0.05 eV on a centre and 1 point on a share nine times in ten, but another choice of orbitals often changes a share by 10 to 60% of itself, and typically moves a centre by 0.1 eV, or by 0.3 for an early metal's d and 0.7 for a metal's p."}, "notes": ["Our DFT code projects the states on free atoms' orbitals, made orthogonal by Löwdin's method, and our own script averages over energy, so counts and shares are approximate.", "A shell's centre is the mean energy of the middle 80% of its filled states, over all its element's atoms, and its marks are the means around their 10% and 90% points. Its count includes its share of the bonds, so a formally empty shell has one too.", "Energies are from the valence-band top, and states are counted down to −12 eV. A shell may have gaps between its marks, so its centre is a mean and needn't be a level. Weight in a distant band can pull a mark far out, and the centre too.", "The shares of the highest filled and the lowest empty state are means over any states that are degenerate with them. Those within 0.3 eV can differ, since a flatter band nearby can outweigh that state.", "The rest of the states lies in shells that aren't named, such as most elements' outer s, or in no orbital, as between the atoms.", "The remaining notes are on the crystal's structure and ground state.", "In a crystal of molecules, the gap in r²SCAN+rVV10 was typically 35 to 45% narrower than by G₀W₀ in our tests."], "caution": "Some of these results are doubtful; see the notes after them.", "values": {"filled_shells": {"C 2p": {"electrons_per_atom": 2.6, "centre_eV": -5.03, "lower_mark_eV": -9.4, "upper_mark_eV": -0.8}, "H 1s": {"electrons_per_atom": 0.7, "centre_eV": -6.19, "lower_mark_eV": -9.4, "upper_mark_eV": -3.9}, "N 2p": {"electrons_per_atom": 3.1, "centre_eV": -4.59, "lower_mark_eV": -10.8, "upper_mark_eV": -1.6}, "Cl 3p": {"electrons_per_atom": 5.0, "centre_eV": -2.84, "lower_mark_eV": -6.1, "upper_mark_eV": -1.0}}, "shares_within_0.3_eV_of_the_valence_band_top_percent": {"C 2p": 64, "Cl 3p": 34, "N 2p": 1, "the rest": 1}, "shares_within_0.3_eV_of_the_conduction_band_bottom_percent": {"C 2p": 59, "N 2p": 36, "Cl 3p": 1, "the rest": 5}, "shares_of_the_highest_filled_state_percent": {"C 2p": 65, "Cl 3p": 34}, "shares_of_the_lowest_empty_state_percent": {"C 2p": 61, "N 2p": 32, "Cl 3p": 1, "the rest": 6}}, "structure": {"cell": {"a": 3.661, "b": 8.917, "c": 24.761, "beta": 91.26}, "sites": [["C", "4e", 0.0073, 0.1618, 0.4177], ["C", "4e", 0.0796, 0.0405, 0.8856], ["C", "4e", 0.0735, 0.643, 0.6505], ["C", "4e", 0.1058, 0.7093, 0.1335], ["C", "4e", 0.1515, 0.2307, 0.9527], ["C", "4e", 0.1885, 0.0814, 0.9376], ["C", "4e", 0.2947, 0.609, 0.2245], ["H", "4e", -0.0147, 0.0457, 0.4297], ["H", "4e", 0.1739, 0.6059, 0.6897], ["H", "4e", 0.2048, 0.6995, 0.2498], ["H", "4e", 0.3041, -0.0014, 0.9649], ["N", "4e", 0.2582, 0.6032, 0.1702], ["N", "4e", 0.4043, 0.0274, 0.6532], ["N", "4e", 0.4583, 0.0144, 0.7411], ["N", "4e", 0.5226, 0.0955, 0.696], ["Cl", "4e", 0.1442, 0.641, 0.3644], ["Cl", "4e", 0.2994, 0.2163, 0.5167]], "relaxed_in": "r²SCAN+rVV10", "starting_structure": "a measured one from the Crystallography Open Database"}, "ground_state": {"method": "r²SCAN+rVV10", "program": "our DFT code", "energy_above_hull_meV_per_atom": 359, "magnetic_order": "none"}, "notes_on_the_results": {"notes": ["What a shell has below the lowest energy that is counted, as in the 2s bands of N, O and F, is left out, so its count can be short. That limit may run through a band here, so the marks and centres of N 2p may depend on it.", "The remaining notes are on the crystal's structure and ground state.", "Its volume ends 6% smaller than in the measured structure from which it began. The calculation leaves out thermal and zero-point expansion."]}, "run_times": {"this_property": ["Our DFT code, r²SCAN+rVV10 single point with density of states (68 atoms, 63 k-points, 315-point k-mesh for the density of states): 3.6 min on 16 vCPUs (Intel Xeon)."]}}